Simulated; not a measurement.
{"title": "Diffusion of Sc through θ-TaN, by Ta vacancies", "series": ["Guests in θ-TaN, on the Ta site", "Sc in conducting nitrides, on a metal's site"], "method": "Plane-wave PAW DFT in our DFT code, in a neutral periodic cell of the ideal crystal, of fixed size, at 0 K, with no zero-point energy or spin–orbit coupling. The learned potential PET-OMat-S 1.0 proposed starting structures, and gives none of the values. r²SCAN relaxed them with quicker settings: a 2×2×2 k-mesh, a smearing of 0.2 eV, coarser grids, larger cores for a host's late metals, and plane waves that fade out around 390 eV. r²SCAN's energies are single points at those structures, on a 6×6×6 mesh (interpolated from a coarser one) with that cutoff at 510 eV and a search for lower electronic and magnetic states, and are extrapolated from a smearing of 0.1 eV to none. PBEsol, RPBE and optB86b-vdW gave single points on the coarse mesh, with spin only where r²SCAN has moments and with those structures stretched to each one's own lattice, and take r²SCAN's correction for the mesh. Tantalum has 13 valence electrons.", "search": "The potential found 6 forms and tried 34 paths between them. r²SCAN then made 8 relaxations, screened the saddles that could matter by single points, and made 7 climbing-image elastic bands, from bent starts. No saddle's vibrations were calculated. The search allows one vacancy, within 5.2 Å of the guest, and at most one host atom on a wrong site, so it leaves out clusters of vacancies. This is diffusion through the perfect lattice, while in a real film grain boundaries are often much faster.", "definitions": "The migration barrier is the highest saddle of the lowest path found on which the guest can travel without end, over the defect's lowest form. The pair has to travel as a whole, so the vacancy must also get round the guest, or leave it and come back. A binding energy is positive where the two attract. The activation energies are the highest saddle over the lone guest on its site, with and without the cost of making the vacancy, and hold at low temperature while few guests are paired. But where a vacancy costs less than the binding energy, most guests on these sites are paired in equilibrium, so the one with equilibrium vacancies counts from the pair, and equals the migration barrier. Clusters aren't allowed for. A guest that prefers another sort of site has to pay that difference too. A removed host atom goes to a reservoir at either of two limits. Each is where the host meets that pure element (body-centred cubic Ta; N₂ gas) or, if that comes first, where the other element's vacancies cost nothing. Each method has its own limits, which are named as in r²SCAN. These are outer bounds, which ignore antisites, the host's other compounds and any that the guest would form. A relaxation volume is by how much the defect would swell the crystal at a fixed shape (which the bulk modulus also assumes), and directions are on the conventional cell's three axes.", "known_errors": "Against measurements, the main method's activation energies with equilibrium vacancies, taken at a pure element's chemical potential or midway between the two and not at these records' narrower limits, were 51% off on average (2.25 eV, and at worst 101% too high, for Mo in MoSi₂) for 10 cases in TiC, ZrC, NbC, NiAl, MoSi₂, TiSi₂, CoSi₂ and TiN, and 9 were too high. That misses our mark for the values. The other functionals erred alike. The cell's size and the search's limits explain a part. The rest, which wasn't tested, is probably that real samples are off stoichiometry, and diffuse by clusters of defects or along boundaries. So diffusion in a real film may be many decades faster. The barrier wasn't checked apart from the other terms. In tests, a final mesh 1.6 times as dense moved 9 barriers by 0.01 eV on average (0.4% of their size, and 0.03 eV at most), and 21 vacancies' formation energies by 0.03 eV on average (1.4% of their size, and 0.13 eV at most). Cells of twice the size moved 14 barriers by 0.09 eV on average (3.0% of their size, and 0.39 eV at most), and 12 vacancies' formation energies by 0.07 eV on average (2.3% of their size, and 0.29 eV at most). VASP in our DFT code's place moved 7 barriers by 0.01 eV on average (0.3% of their size, and 0.02 eV at most), and 4 vacancies' formation energies by 0.01 eV on average (0.3% of their size, and 0.02 eV at most). The search can miss a lower path or form. Of 53 routes that a test searched again, twice as hard and with other potentials, 4 ended with a saddle or a resting form over 0.1 eV lower, and 2 with one that much higher, by up to 23% of the barrier. Binding energies are less sure in proportion. The denser mesh moved 7 of them by 0.03 eV on average (9% of their size, and 0.06 eV at most), and the larger cells moved 10 by 0.04 eV (10%, and 0.14 eV at most).", "host": {"name": "θ-TaN", "structure": "WC type", "space_group": "P-6m2 (187)", "r²SCAN lattice constants, Å": [2.936, 2.936, 2.885], "r²SCAN bulk modulus, GPa": 357, "supercell": "128 sites, at least 11.54 Å from their images", "formation energy, eV per atom": {"r²SCAN": -1.33, "PBEsol": -1.33, "RPBE": -0.94, "optB86b-vdW": -1.33}, "r²SCAN mean Bader charges, e": {"Ta": 1.66, "N": -1.66}, "r²SCAN chemical potentials, in eV from the pure elements'": {"Ta-rich": {"Ta": 0.0, "N": -2.65}, "N-rich": {"Ta": -2.65, "N": 0.0}}}, "values": {"migration barrier, eV": {"r²SCAN": 3.94, "PBEsol": 3.85, "RPBE": 3.7, "optB86b-vdW": 3.79}, "vacancy's formation energy, eV": {"against pure Ta": {"r²SCAN": 3.66, "PBEsol": 3.68, "RPBE": 3.01, "optB86b-vdW": 3.66}, "Ta-rich": {"r²SCAN": 3.66, "PBEsol": 3.68, "RPBE": 3.01, "optB86b-vdW": 3.66}, "N-rich": {"r²SCAN": 1.0, "PBEsol": 1.01, "RPBE": 1.12, "optB86b-vdW": 0.99}}, "activation energy with equilibrium vacancies, eV": {"Ta-rich": {"r²SCAN": 6.96, "PBEsol": 7.0, "RPBE": 6.17, "optB86b-vdW": 6.93}, "N-rich": {"r²SCAN": 4.3, "PBEsol": 4.33, "RPBE": 4.28, "optB86b-vdW": 4.27}}, "binding energy of the lowest pair, eV": {"r²SCAN": 0.63, "PBEsol": 0.53, "RPBE": 0.54, "optB86b-vdW": 0.52}, "activation energy at a fixed concentration of vacancies, eV": {"r²SCAN": 3.3, "PBEsol": 3.32, "RPBE": 3.15, "optB86b-vdW": 3.27}, "r²SCAN binding energy of a pair 5.09 Å apart, partly with the quicker settings, eV": 0.09, "the path's highest hop that moves the guest": {"in which": "the guest moves 2.85 Å", "its top over the lowest pair, eV": {"r²SCAN": 2.08, "PBEsol": 2.08, "RPBE": 2.01, "optB86b-vdW": 2.07}}, "directions": "That barrier is for travel within the (0 0 1) plane or any equivalent. A vacancy that goes further than 5.2 Å from the guest wasn't tried, and might open more directions at that barrier.", "migration barrier in all three dimensions (an upper bound), eV": {"r²SCAN": 4.33, "PBEsol": 4.15, "RPBE": 4.02, "optB86b-vdW": 4.11}, "agreement": "r²SCAN, PBEsol, RPBE and optB86b-vdW put the migration barrier from 3.70 to 3.94 eV, a spread of 6% of r²SCAN's value."}, "rates": {"about": "Each is log₁₀ of a rate in s⁻¹, as ν exp(−E/kT) with that functional's energy. ν is 3.6 THz, the frequency in a sine-shaped well of the limiting hop's r²SCAN height, length and mass. That leaves out the entropy and the number of equivalent hops, which can add two or more decades, and an error of 0.1 eV is 0.75 decades at 400 °C.", "one pair's passages over the highest saddle": {"100 °C": {"r²SCAN": -40.6, "PBEsol": -39.4, "RPBE": -37.4, "optB86b-vdW": -38.7}, "400 °C": {"r²SCAN": -16.9, "PBEsol": -16.2, "RPBE": -15.1, "optB86b-vdW": -15.8}, "800 °C": {"r²SCAN": -5.9, "PBEsol": -5.5, "RPBE": -4.8, "optB86b-vdW": -5.3}}}, "the lowest form, in r²SCAN": {"form": "The guest is on a site of Ta, 0.05 Å from its centre. Empty site: Ta (2.9 Å from the guest).", "guest's nearest atoms' distances, Å": {"N": [2.22, 2.22, 2.27, 2.27, 2.28, 2.28], "Ta": [2.83, 2.87, 2.87]}, "guest's Bader charge, e": 1.66, "guest's Bader volume, Å³": 8.8, "guest's moment, μB": 0.0, "relaxation volume, Å³": -3.1, "atoms around the guest (x y z from it, Å)": "N 1.46 -0.72 -1.51; N 1.46 -0.72 1.51; N -1.53 -0.85 -1.45; N -1.53 -0.85 1.45; N -0.04 1.74 -1.47; N -0.04 1.74 1.47; Ta 2.83 0.01 0.00; Ta -0.03 0.03 -2.87; Ta -0.03 0.03 2.87; Ta 1.42 2.57 0.00; Ta -2.97 0.02 0.00; Ta -1.51 2.57 0.00; Ta -1.53 -2.56 0.00"}, "the highest saddle, in r²SCAN": {"on a hop in which": "an atom of Ta moves 2.87 Å", "that atom's nearest atoms' distances, Å": {"N": [1.98, 1.98, 2.41, 2.41, 2.51, 2.51], "Ta": [2.51]}, "guest's nearest atoms' distances, Å": {"N": [2.22, 2.22, 2.28, 2.28, 2.29, 2.29], "Ta": [2.84, 2.87, 2.87]}, "guest's Bader charge, e": 1.65, "guest's Bader volume, Å³": 8.8, "guest's moment, μB": 0.0, "relaxation volume, Å³": -0.4, "atoms around the guest (x y z from it, Å)": "N 1.46 -0.71 1.52; N 1.46 -0.71 -1.52; N -1.55 -0.82 -1.45; N -1.55 -0.82 1.45; N -0.03 1.76 1.47; N -0.03 1.76 -1.47; Ta 2.84 0.03 0.00; Ta -0.04 0.06 2.87; Ta -0.04 0.06 -2.87; Ta -1.48 2.54 0.00; Ta -1.56 -2.52 0.00; Ta 1.45 2.58 0.00; Ta -2.99 0.04 0.00"}, "path": {"about": "Energies here are r²SCAN's with the quicker settings, over form A, which is the lowest with the final ones. These hops can be repeated without end, and each round advances the guest by 2.54 Å along [1 -1 0] on average.", "forms": {"A": {"energy, eV": 0.0, "form": "The guest is on a site of Ta, 0.05 Å from its centre. Empty site: Ta (2.9 Å from the guest)."}, "B": {"energy, eV": 0.54, "form": "The guest is on a site of Ta, 0.0 Å from its centre. Empty site: Ta (5.1 Å from the guest)."}}, "hops": [{"from": "A", "to": "B", "in which": "an atom of Ta moves 2.87 Å", "top, eV": 3.92}, {"from": "B", "to": "A", "in which": "an atom of Ta moves 2.87 Å", "top, eV": 3.92}, {"from": "A", "to": "A", "in which": "an atom of Ta moves 2.84 Å", "top, eV": 3.5}, {"from": "A", "to": "A", "in which": "the guest moves 2.85 Å", "top, eV": 2.16}]}, "run_times": ["r²SCAN relaxation of the perfect supercell, in our DFT code (128 atoms): 56 s on 16 vCPUs (AMD EPYC).", "r²SCAN single points at the full cutoff, on the fine mesh with a search for lower electronic states, and on the coarse mesh, in our DFT code, 2 runs (127 to 128 atoms): 532 to 1,585 s each on 16 vCPUs (AMD EPYC).", "single points in PBEsol, RPBE, optB86b-vdW, in our DFT code, 2 runs (127 to 128 atoms): 117 to 940 s each on 8 vCPUs (AMD EPYC).", "relaxations of a reference crystal or molecule in each functional, in our DFT code, 8 runs (1 to 2 atoms): 5 to 23 s each on 8 vCPUs (AMD EPYC).", "a search for forms and paths with the learned potential PET-OMat-S 1.0, which only proposes structures (127 atoms): 495 s on 8 vCPUs (AMD EPYC).", "a stretch of the search for the lowest path, which is many r²SCAN relaxations and elastic bands, in our DFT code (127 atoms): 160 s on one H100.", "r²SCAN single points at the full cutoff, on the fine mesh with a search for lower electronic states, and on the coarse mesh, in our DFT code, 5 runs (127 to 128 atoms): 38 to 87 s each on one H100.", "single points in PBEsol, RPBE, optB86b-vdW, in our DFT code, 2 runs (127 to 128 atoms): 14 to 81 s each on one H100.", "a search for single sites' forms with the learned potential PET-OMat-S 1.0, which only proposes structures, 2 runs (127 to 128 atoms): 61 to 508 s each on 4 vCPUs (AMD EPYC).", "r²SCAN relaxations of one site, in our DFT code, 2 runs (127 to 128 atoms): 89 to 99 s each on 8 vCPUs (AMD EPYC, Intel Xeon 6975P-C)."]}